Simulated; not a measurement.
{"formula": "KTlAgCl6", "space_group": "C2", "property": "magnetic ground state among collinear orders", "method": {"name": "r²SCAN+rVV10", "program": "dft", "known_error": "On insulators without a U in our tests, it told rightly whether a magnet has a net moment or is an antiferromagnet in 124 of 135, missed measured ordered moments by 0.4 μB on average, and gave an order to 9 of 22 that really have none. Its competing phases and elements may have used any of our builds. Put on one zero, their energies agreed within 0.13 meV per atom in nine of ten, but about one magnetic run in fifty ended in another state."}, "notes": ["The moments are spins alone, and a site's is that within a sphere whose radius is about 0.4 of its atom's shortest bond.", "A label such as Cl1 counts that element's sites, in the structure's order.", "The values with spin–orbit coupling rest on a further run, with no atom moved and the spins started along c. All the others leave it out.", "Without a U, the gap in r²SCAN+rVV10 of a compound with moments on an open d shell can be several times too narrow."], "caution": "Some of these results are doubtful; see the notes after them.", "values": {"magnetic_order": "antiferromagnetic", "kind_of_order_is_decided_in_this_method": false, "net_moment_μB_per_formula_unit": 0.0, "site_moments_μB": {"Ag": [0.4, -0.4], "Cl1": [0.12, -0.12], "Cl3": [0.12, -0.12]}, "with_spin_orbit": {"sizes_of_spin_moments_μB": {"Ag": 0.4}}, "without_it_on_the_same_k_points": {"sizes_of_spin_moments_μB": {"Ag": 0.4}}, "list_of_orders": [{"order": "the ground state's order (spins opposed in all of the Ag–Ag pairs at 6.57 Å and none at 6.62 Å)", "energy_meV_per_magnetic_atom": -0.9}, {"order": "spins opposed in none of the Ag–Ag pairs at 6.57 Å and all at 6.62 Å", "energy_meV_per_magnetic_atom": -0.8}, {"order": "spins opposed in half of the Ag–Ag pairs at 6.57 Å and all at 6.62 Å", "energy_meV_per_magnetic_atom": -0.8}, {"order": "spins opposed in half of the Ag–Ag pairs at 6.57 Å and none at 6.62 Å", "energy_meV_per_magnetic_atom": -0.7}, {"order": "parallel spins", "energy_meV_per_magnetic_atom": 0}]}, "structure": {"cell": {"a": 7.087, "b": 11.071, "c": 6.623, "beta": 95.31}, "sites": [["K", "2a", 0, 0, 0], ["Tl", "2b", 0, 0.6651, 0.5], ["Ag", "2b", 0, 0.3176, 0.5], ["Cl", "4c", 0.1237, 0.48, 0.7292], ["Cl", "4c", 0.1803, 0.8001, 0.7527], ["Cl", "4c", 0.1881, 0.1645, 0.7015]], "relaxed_in": "r²SCAN+rVV10", "starting_structure": "a calculated one from the Alexandria database"}, "ground_state": {"method": "r²SCAN+rVV10", "program": "dft", "energy_above_hull_meV_per_atom": 34}, "notes_on_the_results": {"notes": ["By their coarse meshes of k-points, the list's energies can be several meV off.", "The lowest orders that were compared lie within 1 meV per magnetic atom of each other, so in this method the crystal would order only below about 10 K, if at all, unless other pairs of spins couple more strongly.", "The magnetic order is undecided, since the lowest states are too close to rank with confidence. One of them has a net moment of 1.0 μB per formula unit, and the values are for another. Spins are opposed in all of the Ag–Ag pairs at 6.57 Å and in none at 6.62 Å. The spins form alternating (010) layers, 5.5 Å apart. With its spins parallel, the net moment is 1.00 μB per formula unit, which counts the spin outside the spheres too.", "This is the lowest state found from seven collinear starts. The list's distances and energies, per Ag, are from rougher runs with fewer k-points, on the structure relaxed from parallel spins. With the full k-points, and relaxed only where that promised a gain, this state lies 0.9 meV per Ag below parallel spins. Relaxing this order promised next to no gain, so its structure is the one to which the parallel start relaxed. The gap depends on the order: in r²SCAN+rVV10 and on the same k-points, another state, with a net moment of 1.0 μB per formula unit, has a gap that is 0.11 eV narrower. The list leaves out further states, from −0.3 up."]}}